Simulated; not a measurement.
{"formula": "Ge2SiAs3", "space_group": "C2/m", "property": "point defect", "of": {"defect": "P on As's site", "site": ["As", "4i", 0.0385, 0, 0.3313]}, "method": {"name": "r²SCAN+rVV10 supercell at one k-point, searched from several starting structures in PBEsol, corrected for its size, and set against HSE06's band edges", "program": "VASP 6.6.1, with our DFT code for the band edges and the permittivity, and pydefect 0.10.1 for the correction"}, "notes": ["Charges from +2 to −2 were calculated, in a supercell of 48 atoms whose images lie 9.8 Å apart. There, at one mean-value k-point, away from Γ, VASP relaxed 15 defect structures with PBEsol, and then, with r²SCAN+rVV10, the best at each charge that the defect held. A relaxation stops, often at its first step in the second functional, once it is predicted to gain under 4 meV more in the first or 8 meV in the second, and that gain is counted. One that runs out of steps may have up to 50 meV left. The size correction (after Kumagai and Oba) uses a static permittivity of 10.0 to 13.4 by axis. Of three sites it is on the one that is lowest at a charge of 0, by 0.00 and 0.07 eV in PBEsol. Its other charges were started only there, and on another site its levels may differ.", "An electron that might trap itself beside it wasn't sought. Only the nearest neighbours are listed, so longer bonds may be left out."], "caution": "The crystal's structure or ground state is in some doubt; see the notes after the results.", "values": {"host_band_gap_eV": 1.1, "stable_charges": [0], "transition_levels": [], "formation_energy_with_fermi_level_at_valence_band_top_eV": {"0": 0.11}, "formation_energy_with_fermi_level_in_mid_gap_eV": 0.11, "growth_for_these_energies": {"favours_the_defect": "most", "chemical_potentials_from_elements_at_0_K_eV": {"P": -0.2, "As": -0.08}, "in_equilibrium_with": ["solid GeAs from the Materials Project", "solid GeSi₂As₃ from OQMD", "solid SiP from the Materials Project"]}}, "structure": {"cell": {"a": 16.115, "b": 3.741, "c": 9.607, "beta": 104.11}, "sites": [["Ge", "4i", 0.0685, 0, 0.0895], ["Ge", "4i", 0.2598, 0, 0.7049], ["Si", "4i", 0.371, 0, 0.5799], ["As", "4i", 0.0385, 0, 0.3313], ["As", "4i", 0.3406, 0, 0.3256], ["As", "4i", 0.3428, 0, 0.9547]], "relaxed_in": "r²SCAN+rVV10", "starting_structure": "a calculated one, made by putting other elements into a structure from the Materials Project or the Crystallography Open Database and relaxing it with the learned potential PET-OMat"}, "ground_state": {"method": "r²SCAN+rVV10", "program": "our DFT code", "energy_above_hull_meV_per_atom": 4, "magnetic_order": "none"}, "notes_on_the_results": {"notes": ["Aligned by the mean electrostatic potential, HSE06's valence-band top lies 0.11 eV below r²SCAN+rVV10's, and its conduction-band bottom 0.22 eV above r²SCAN+rVV10's, whose gap is 0.77 eV with the supercell's settings. Unless it is said below, a deep level stays put while those edges move, so its depth changes by that edge's shift.", "The defect is neutral at every Fermi level, with no level in the gap.", "At a charge of 0, it has 2 Si at 2.29 Å and 1 Ge at 2.39 Å, where As had 2 Si at 2.40 Å and 1 Ge at 2.49 Å.", "These energies put the crystal 4 meV per atom above its competing phases of other formulas, which is within the functional's error, so it is taken as level with them, which narrows the chemical potentials' range or fixes them.", "The remaining notes are on the crystal's structure and ground state.", "At its size, the gap in r²SCAN+rVV10 is typically 20 to 40% too narrow, by our tests, and can be under half the real one."], "on_the_method": {"known_error": "This sort of defect wasn't checked systematically, but donors' levels deeper than 0.1 eV were 0.4 eV from measured ones on average, and anion vacancies' 0.6 eV; formation energies were 0.5 eV off for Schottky and Frenkel pairs, nearly all in halides, and a like calculation of neutral oxygen vacancies was 0.8 eV off."}}, "run_times": {"this_property": ["Our DFT code, r²SCAN single point, 2 runs (12 atoms): 9 s (36 k-points) and 20 s (144 k-points) on 4 vCPUs (AMD EPYC).", "Our DFT code, r²SCAN single point with band energies (12 atoms, 96 k-points, bands at 140 k-points): 13 s on 16 vCPUs (AMD EPYC).", "Our DFT code, r²SCAN single point with band energies, 2 runs (12 atoms, 96 k-points): 17 s (bands at 14 k-points) and 18 s (bands at 15 k-points) on 4 vCPUs (AMD EPYC).", "Our DFT code, HSE06 single point with band energies (12 atoms, 60 k-points, bands at 6 k-points): 4.5 min on 16 vCPUs (Intel Xeon).", "Our DFT code, r²SCAN single point with band energies (12 atoms, 81 k-points, bands at 4 k-points): 16 s on 4 vCPUs (Intel Xeon).", "Our DFT code, r²SCAN DFPT Γ-point phonons, permittivity and Born charges with their ground state (12 atoms, 96 k-points, 432-point k-mesh for the density and further k-points of its own for the field's response): 5.2 min on 16 vCPUs (Intel Xeon).", "pydefect, finite-size charge corrections, 11 runs: 1 to 3 s each on 4 vCPUs, summing to 24 s.", "Its runs, timed or not, include those on the perfect crystal, and any on an element, but not those behind its hull of competing phases."]}}